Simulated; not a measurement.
{"formula": "Cr4GeSe8", "space_group": "R-3m", "property": "magnetocrystalline anisotropy and orbital moments", "method": {"name": "r²SCAN with spin–orbit coupling, in the projected form, by second variation, summed by tetrahedra, without the spins' canting", "program": "dft", "known_error": "On 20 ferromagnetic metals in our tests, given their measured structures and orders, it had the measured easy direction for 16 and the anisotropy constant within a factor of two for 10, but another order can reverse its sign. r²SCAN has no unique form for spins that can tilt. On 60 random magnets with small cells, in the DFT code but with smearing, older PAW data and coarser k-meshes, the spin–orbit part in its multicollinear form, which we trust less, differed from the projected form's by a median of 21%, and had the other sign for 6."}, "notes": ["These values belong to the calculated collinear order, which may well not be the real one, and another order would have others.", "The anisotropy is for 0 K, and includes the dipolar energy. We haven't tested the orbital moments against measurements.", "An element's sites are numbered as they come in the structure.", "The remaining notes are on the crystal's structure and ground state.", "Without a U, r²SCAN can turn an insulating sulfide or selenide with moments into a metal, as r²SCAN did GaV₄S₈ in our tests, though most such metals had no gap in HSE06 either.", "r²SCAN can give a metal moments that are too large, or that the real one lacks, and can choose the wrong order."], "caution": "The crystal's structure or ground state is in some doubt; see the notes after the results.", "values": {"anisotropy_constant_MJ_per_m3": -1.75, "anisotropy_energy_meV_per_magnetic_atom": -0.78, "easy_plane_at_right_angles_to": "c", "direction_is_clear_of_the_k_point_error": true, "field_that_turns_it_out_of_the_plane_T": 10, "spin_magnetisation_T": 0.42, "orbital_moments_μB": {"spins along c": {"Cr1": -0.004, "Cr2": -0.011, "Ge": 0.0, "Se1": 0.017, "Se2": 0.007}, "spins along a": {"Cr1": -0.014, "Cr2": -0.006, "Ge": 0.003, "Se1": 0.035, "Se2": 0.013}}}, "structure": {"cell": {"a": 7.177, "c": 19.221}, "sites": [["Cr", "3a", 0, 0, 0], ["Cr", "9e", 0.5, 0, 0], ["Ge", "3b", 0, 0, 0.5], ["Se", "6c", 0, 0, 0.2583], ["Se", "18h", 0.1656, 0.8344, 0.5916]], "relaxed_in": "r²SCAN", "starting_structure": "a calculated one from the Alexandria database"}, "ground_state": {"method": "r²SCAN", "program": "dft", "energy_above_hull_meV_per_atom": 88, "magnetic_order": "ferromagnetic", "kind_of_order_is_decided_in_this_method": false}, "notes_on_the_results": {"notes": ["Spin–orbit coupling is added to the collinear state by second variation. In r²SCAN the spin moments within atomic spheres are Cr1 2.93, Cr2 2.80, Ge −0.03, Se1 −0.26, Se2 −0.17 μB.", "The spins lie in the plane at right angles to c. Along c they cost 0.78 meV per magnetic atom more, so K = −1.75 MJ/m³, to within about 0.13 from the k-points and how they are summed.", "In meV per magnetic atom, the energy along a less that along c is made of −0.62 from spin–orbit coupling in second variation with smearing, −0.11 from removing the smearing and −0.05 from the dipolar fields between the atoms (without a sample's shape). Half the change in each element's spin–orbit energy is Cr −0.01, Ge +0.00, Se −0.56. That splits what two elements cause together equally between them, and would add up to the first part if second order were exact.", "Orbital moments are means over a site's atoms, projected on orthogonalised (Löwdin) atomic orbitals, in second variation, and positive where parallel to the atom's spin.", "As a magnet it has no easy axis, and so no magnetic hardness.", "The dipolar part is summed over the spin density of the run without spin–orbit coupling. It leaves out each atom's field on itself, taking an atom to be all the points that lie nearest to it. With touching spheres as the atoms, it would be −0.04 meV per magnetic atom, in place of −0.05.", "In its projected form, r²SCAN sees the spin density only along the direction that is being tested, so a tilt of the spins away from that direction has no exchange field. Symmetry lets the spins cant when they lie along some of these directions. The projected form leaves out the energy of that canting, which can exceed the whole anisotropy, and reverse its sign.", "The finest k-mesh has 5,292 points. The directions' energies are summed on it by tetrahedra, which have no smearing but converge more slowly with the k-mesh. The density, the spin and orbital moments and the elements' shares have a Gaussian smearing of 0.1 eV. The PAW data and the cutoff, of 528 eV, are the defaults of the DFT code.", "The remaining notes are on the crystal's structure and ground state.", "Another structure of this formula, one built by analogy with a form of GeV₄Se₈, in space group F-43m, lies 73 meV per atom below the crystal.", "The magnetic order is undecided, since the lowest states are too close to rank with confidence."]}, "run_times": {"this_property": ["r²SCAN single point (13 atoms, 196 k-points, spin-polarised): 62 s on 8 vCPUs (Intel Xeon).", "NumPy and SciPy, dipolar sum over the spin density: 17 s on 8 vCPUs (Intel Xeon).", "r²SCAN single point with force-theorem magnetic anisotropy, continued from the converged state, 2 runs (13 atoms, 196 k-points, spin-polarised): 8.8 min (1,568-point k-mesh for the non-self-consistent bands) and 21 min (5,292-point k-mesh for the non-self-consistent bands) on 8 vCPUs (Intel Xeon).", "Together these used 4.2 vCPU-hours."]}}